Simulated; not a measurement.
{"formula": "Mo3Si", "space_group": "Pm-3n", "property": "lattice thermal conductivity", "of": {"temperature_K": 600}, "method": {"name": "the phonons' Boltzmann equation with three-phonon, four-phonon and isotope scattering but none by electrons, and wave-like tunnelling between branches, on forces from r²SCAN", "program": "The DFT code, phono3py 4.13 and FourPhonon 1.3, with our own scripts for the force constants", "known_error": "In our test on six metals, against the lattice's part in published calculations that have the electrons' scattering, three came within 15% and three were about 2 to 4 times too high, and four carbides and nitrides that we checked for their high values were 4 to 9 times too high."}, "notes": ["The conductivity is a mean over directions, for the perfect lattice as it is at 0 K, whether or not that survives to this temperature.", "The force constants were fitted to the forces in 62 randomly displaced supercells, without the long-range forces of Born charges, which need a gap.", "In r²SCAN the crystal has no gap, or one of under 0.1 eV. Heat that electrons carry, which is most of a good metal's, is left out, and so is their scattering of phonons. In our test, InAs, InSb and black phosphorus, whose calculated gaps are under 0.1 eV, came within 13% of their measured conductivities. Cu, TiC and θ-TaN came within 15% of the lattice's part in published calculations that have that scattering, but W was 4 times as high. Al was about 2 to 3.5 times as high as published even without it.", "The strongest bonds set the cubic forces' share, which says little of a loosely held atom.", "The carriers' medians are weighted by the heat that each mode carries, and that of the free path needn't be the product of the other two. These medians follow whichever modes still carry the heat, so more scattering can raise them.", "Branches are counted from the lowest at each wavevector.", "The phonons' mesh has 1,331 wavevectors, and a listed mode's share of the heat is that of all its equivalent wavevectors together. The modes nearest Γ also stand for the longer waves that the mesh misses, so their shares, and those of the lowest frequencies, depend on the mesh.", "Tunnelling between branches is in the conductivity, and is left out of the shares of the heat and of the medians. Tunnelling isn't calculated again for any figure in grains, with one isotope or without four-phonon scattering.", "The grains' walls are taken to scatter every phonon.", "The heat capacity and the diffusivity too are the vibrations' alone.", "The supercells' electrons are smeared by 0.2 eV, which weakens any anomaly that comes from the Fermi surface.", "Wavevectors q are in the reciprocal axes of the conventional cell."], "caution": "Some of these results are doubtful; see the notes after them.", "values": {"conductivity_W_per_m_K": 21, "isotopically_pure_conductivity_W_per_m_K": 25, "conductivity_in_100_nm_grains_W_per_m_K": 14, "lattice_thermal_diffusivity_mm2_per_s": 7.6, "isochoric_heat_capacity_MJ_per_m3_K": 2.76, "heat_carriers": {"median_free_path_nm": 44, "median_speed_km_per_s": 3.6, "median_lifetime_ps": 11, "percent_of_heat_capacity_that_carries_half_the_heat": 3.1}, "frequency_below_which_heat_is_carried_cm-1": {"50%": 113, "90%": 244}, "percent_of_heat_by_frequency_cm-1": {"0 to 50": 13, "50 to 100": 28, "100 to 150": 23, "150 to 200": 10, "200 to 250": 20, "250 to 300": 5}, "percent_of_heat_by_branch": {"1": 23, "2": 19, "3": 22, "4": 3, "5": 3, "6": 1, "7 to 24": 30}, "modes_that_carry_the_most_heat": [{"branch": 3, "at": "q = (1/11, 1/11, 0)", "equivalent_wavevectors": 12, "frequency_cm-1": 61, "speed_km_per_s": 6.7, "lifetime_ps": 29, "percent_of_heat": 3.3}, {"branch": 3, "at": "q = (2/11, 1/11, 0)", "equivalent_wavevectors": 24, "frequency_cm-1": 95, "speed_km_per_s": 6.2, "lifetime_ps": 22, "percent_of_heat": 3.2}, {"branch": 3, "at": "q = (1/11, 0, 0)", "equivalent_wavevectors": 6, "frequency_cm-1": 46, "speed_km_per_s": 7.2, "lifetime_ps": 38, "percent_of_heat": 2.8}, {"branch": 3, "at": "q = (2/11, 1/11, 1/11)", "equivalent_wavevectors": 24, "frequency_cm-1": 102, "speed_km_per_s": 6.0, "lifetime_ps": 20, "percent_of_heat": 2.7}, {"branch": 3, "at": "q = (1/11, 1/11, 1/11)", "equivalent_wavevectors": 8, "frequency_cm-1": 73, "speed_km_per_s": 6.5, "lifetime_ps": 36, "percent_of_heat": 2.3}, {"branch": 1, "at": "q = (1/11, 0, 0)", "equivalent_wavevectors": 6, "frequency_cm-1": 22, "speed_km_per_s": 3.6, "lifetime_ps": 99, "percent_of_heat": 1.9}, {"branch": 2, "at": "q = (1/11, 0, 0)", "equivalent_wavevectors": 6, "frequency_cm-1": 22, "speed_km_per_s": 3.6, "lifetime_ps": 99, "percent_of_heat": 1.9}, {"branch": 1, "at": "q = (3/11, 2/11, 1/11)", "equivalent_wavevectors": 48, "frequency_cm-1": 85, "speed_km_per_s": 3.6, "lifetime_ps": 19, "percent_of_heat": 1.6}], "heat_capacity_weighted_anharmonic_linewidth_percent_of_frequency": 0.66, "cubic_forces_at_classical_thermal_displacements_percent_of_harmonic": 13, "four_phonon_percent_of_heat_carrying_phonons_scattering": 5, "tunnelling_percent_of_conductivity": 3}, "structure": {"cell": {"a": 4.885}, "sites": [["Mo", "6c", 0.25, 0, 0.5], ["Si", "2a", 0, 0, 0]], "relaxed_in": "r²SCAN", "starting_structure": "a measured one from the Crystallography Open Database"}, "ground_state": {"method": "r²SCAN", "program": "dft", "energy_above_hull_meV_per_atom": 0, "magnetic_order": "none"}, "notes_on_the_results": {"notes": ["Its phonons live so long that scattering by electrons, which is left out, may well dominate. So the conductivity may be several times too high, and fall too fast with temperature.", "The conductivity would be 5% higher without four-phonon scattering, and 2% lower in the relaxation-time approximation.", "Our own correction for the longest sound waves, which phono3py's mesh samples poorly, gives 6% of the conductivity.", "A separate calculation of its harmonic spectrum, by frozen waves, found no imaginary mode at its own wavevectors."]}, "run_times": {"this_property": ["Drawing of randomly displaced supercells: 1 s on 4 vCPUs (AMD EPYC).", "r²SCAN single point, 66 runs: from 10 s (24 atoms, 48 k-points) to 96 s (40 atoms, 40 k-points) on 16 vCPUs, summing to 35 min.", "phono3py and FourPhonon, phonon Boltzmann transport with three-phonon scattering and randomly sampled four-phonon processes, after a fit of force constants to given forces (8 atoms, 1,331 three-phonon q-points): 78 s on 16 vCPUs (AMD EPYC).", "Together these used 9.7 vCPU-hours."]}}